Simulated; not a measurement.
{"formula": "MgZn5", "space_group": "P6/mmm", "property": "optical response and colour of a metal", "method": {"name": "r²SCAN", "program": "dft", "known_error": "In our tests on 21 metals, its reflectance near 633 nm missed the measured one by 4 percentage points in the median, but by 19 to 28 in copper, TiN and AuAl₂, and in an earlier test by 38 in VN."}, "notes": ["The spectrum is that of independent particles, without local fields or spin–orbit coupling. The free electrons' damping isn't calculated, but taken as 0.1 eV. The transitions between bands are smeared by 0.1 eV, and their lifetimes, which would smooth peaks and dips, are left out.", "A reflectance is a flat surface's at normal incidence, and the colour is that of its mirror reflection in daylight. They and ε are means over polarisations. The film is free-standing and has that mean ε, and the sunlight is AM1.5G. The sphere is far smaller than the wavelength, and a value for a range is a mean over photon energy. The dip is the lowest clear local minimum from 390 to 750 nm, and its place is only rough.", "The lowest plasmon is taken as the first energy at which ε₁ rises through zero with an ε₂ under 2, or under 5 if that zero is sharp. The strongest peak of energy loss can lie far higher. Over 8 eV ε₁ often grazes zero, so the plasmon can be many eV wide, and another zero could have counted. Its energy hasn't been tested against measurement."], "structure": {"cell": {"a": 5.117, "c": 4.201}, "sites": [["Mg", "1a", 0, 0, 0], ["Zn", "2c", "1/3", "2/3", 0], ["Zn", "3g", 0.5, 0, 0.5]], "relaxed_in": "r²SCAN", "starting_structure": "a calculated one from the Alexandria database"}, "values": {"unscreened_plasma_energy_of_free_electrons_eV": 7.4, "least_unscreened_plasma_energy_over_polarisations_eV": 7.33, "polarisation_of_plasmon_and_onset": "none, as they are those of the mean ε", "lowest_plasmon_eV": 11.87, "interband_onset_eV": null, "reflectance_percent": {"450 nm": 74, "550 nm": 68, "633 nm": 70, "650 nm": 71}, "permittivity_at_633_nm": {"ε1": -11, "ε2": 22}, "dip_in_reflectance": {"wavelength_nm": 570, "reflectance_percent": 67}, "interband_ε2": {"0.5 eV": 69, "0.75 eV": 56, "1 eV": 63, "1.25 eV": 44, "1.5 eV": 26, "2 eV": 22, "3 eV": 15, "5 eV": 2.2}, "plasmonic_quality_−ε1/ε2_at_633_nm": 0.51, "colour_CIELAB": {"L*": 86, "a*": 3, "b*": -5, "C*": 5}, "sunlight_absorbed_by_an_opaque_piece_percent": 24, "daylight_through_a_10_nm_film_percent": 14, "width_of_hyperbolic_range_eV": 0.0, "absorption_of_a_small_sphere_in_water_um2_per_um3": {"400 to 700 nm": 8.5, "700 to 1350 nm": 2.6}, "mean_interband_ε2_from_800_to_2500_nm": 52}, "ground_state": {"method": "r²SCAN", "program": "dft", "energy_above_hull_meV_per_atom": 58, "magnetic_order": "none"}, "notes_on_the_results": {"notes": ["The free electrons' plasma energy is 7.40 eV (7.3 across c and 7.5 along c). With the transitions between bands, the lowest plasmon lies at 11.87 eV, where the mean ε₁ rises through zero and ε₂, with the free electrons' part, is 0.67.", "Up to 8 eV, the mean ε₂ of the transitions between bands has a local peak of 29 at 2.2 eV. It is already over 1 at 0.3 eV, the lowest energy that is looked at, so no onset is given. A clear window, in which it stays under 1 just above the plasmon, is looked for only where the plasmon lies under 5 eV.", "At 633 nm, by axis, ε is −18 + 18i across c and 1.8 + 31i along c. Depending on the polarisation, it reflects 75% across c and 60% along c, a contrast of 15 points.", "The absorption of a small sphere of it in water has no strong, clear peak between 0.5 and 5 eV, but rises to 83 μm² per μm³ by 5 eV. The sphere's plasmon needs ε₁ near −3.5 and a small ε₂.", "From 1.93 eV to 2.09 eV, ε₁ is negative for one polarisation and positive for another. But to count as hyperbolic it has to be larger in size than ε₂ in both, and no such range is 0.05 eV wide. Within that stretch it comes nearest at 2.00 eV, where ε is −17 + 17i across c and 3.2 + 34i along c.", "The remaining notes are on the crystal's structure and ground state.", "The crystal's relaxation began in space group P-62m with 6 atoms in the primitive cell, and ended within 0.03 Å of the higher symmetry of space group P6/mmm."]}, "run_times": {"this_property": ["r²SCAN single point with independent-particle optics (6 atoms, 810 k-points, 66 bands, k·p interpolation between the k-points): 1.7 min on 4 vCPUs (Intel Xeon)."]}}